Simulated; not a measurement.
{"formula": "C26H26BrN3O3", "space_group": "P1", "property": "Bader charges", "method": {"name": "r²SCAN+rVV10, with Bader's analysis of the density", "program": "our DFT code", "known_error": "In our tests on over 100 crystals, our DFT code's and VASP's mean charges of an element differed by 0.01 e in the median, and by about 0.3 e at most, in perchlorates, where our DFT code's match a calculation with all the electrons."}, "notes": ["Sites are numbered by element in the order of the structure's list, and are given only where an element's atoms differ by 0.05 e or more.", "A Bader charge is not an oxidation state: in a salt it's usually smaller, and in an alloy it also counts how the atoms share the space.", "Our own script averages the atoms' charges, and gives any maximum of the density on a bond between two like atoms of a non-metal or metalloid to those atoms.", "The remaining notes are on the crystal's structure and ground state.", "In a crystal of molecules, the gap in r²SCAN+rVV10 was typically 35 to 45% narrower than by G₀W₀ in our tests."], "structure": {"cell": {"a": 5.307, "b": 10.571, "c": 10.847, "alpha": 73.38, "beta": 88.08, "gamma": 78.44}, "sites": [["C", "1a", 0, 0, 0], ["C", "1a", 0.0002, 0.1748, 0.3035], ["C", "1a", 0.0536, 0.5544, 0.5782], ["C", "1a", 0.0774, 0.6053, 0.1637], ["C", "1a", 0.173, 0.043, 0.5273], ["C", "1a", 0.2314, 0.1283, 0.3952], ["C", "1a", 0.3439, 0.6952, 0.8329], ["C", "1a", 0.3397, 0.2478, 0.4054], ["C", "1a", 0.406, 0.5555, 0.8844], ["C", "1a", 0.4286, 0.9401, 0.3117], ["C", "1a", 0.4668, 0.7785, 0.8764], ["C", "1a", 0.5182, 0.2772, 0.0153], ["C", "1a", 0.5913, 0.5, 0.983], ["C", "1a", 0.6536, 0.5372, 0.4294], ["C", "1a", 0.6611, 0.7231, 0.9733], ["C", "1a", 0.7077, 0.7495, 0.2576], ["C", "1a", 0.7229, 0.5823, 0.0272], ["C", "1a", 0.7228, 0.4385, 0.5457], ["C", "1a", 0.7351, 1.0055, 0.8277], ["C", "1a", 0.7813, 0.6442, 0.386], ["C", "1a", 0.8004, 0.8059, 0.0221], ["C", "1a", 0.8348, 0.9319, 0.9535], ["C", "1a", 0.9177, 0.5138, 0.1338], ["C", "1a", 0.9209, 0.7451, 0.155], ["C", "1a", 0.9247, 0.4482, 0.6183], ["C", "1a", 0.9805, 0.6522, 0.4625], ["H", "1a", 0.0415, 0.4282, 0.111], ["H", "1a", 0.0528, 0.806, 0.1718], ["H", "1a", 0.0578, 0.2115, 0.2044], ["H", "1a", 0.0841, 0.7339, 0.4307], ["H", "1a", 0.0308, 0.1045, 0.5724], ["H", "1a", 0.0937, 0.9578, 0.5202], ["H", "1a", 0.1648, 0.5604, 0.2599], ["H", "1a", 0.2131, 0.5598, 0.6349], ["H", "1a", 0.2334, 0.6175, 0.0959], ["H", "1a", 0.1936, 0.7392, 0.759], ["H", "1a", 0.1951, 0.3137, 0.4449], ["H", "1a", 0.3055, 0.4914, 0.8509], ["H", "1a", 0.3108, 0.3089, 0.0235], ["H", "1a", 0.3922, 0.3048, 0.3103], ["H", "1a", 0.3468, 1.0073, 0.5885], ["H", "1a", 0.4072, 0.8863, 0.8378], ["H", "1a", 0.5096, 0.2129, 0.4691], ["H", "1a", 0.4958, 0.5302, 0.3723], ["H", "1a", 0.5597, 0.2703, 0.9178], ["H", "1a", 0.5298, 0.7335, 0.2219], ["H", "1a", 0.5838, 0.1801, 0.0853], ["H", "1a", 0.6224, 0.3557, 0.5791], ["H", "1a", 0.8139, 0.921, 0.2856], ["H", "1a", 0.8157, 0.4681, 0.2194], ["H", "1a", 0.8695, 0.2569, 0.3286], ["H", "1a", 0.8945, 0.0955, 0.3099], ["O", "1a", 0.2343, 0.8929, 0.3185], ["O", "1a", 0.4494, 0.0519, 0.3412], ["O", "1a", 0.655, 0.3676, 0.0467], ["N", "1a", 0.1414, 0.058, 0.0285], ["N", "1a", 0.6576, 0.8856, 0.2696], ["N", "1a", 0.6609, 0.0736, 0.7266], ["Br", "1a", 0.0334, 0.3117, 0.7736]], "relaxed_in": "r²SCAN+rVV10", "starting_structure": "a measured one from the Crystallography Open Database"}, "values": {"mean_charges_e": {"C": 0.22, "H": 0.06, "O": -1.2, "N": -1.24, "Br": -0.07}, "charges_of_unlike_sites_e": {"C1": 0.95, "C2": -0.01, "C3": 0.0, "C4": 0.02, "C5": -0.03, "C6": 0.45, "C7": -0.02, "C8": -0.02, "C9": -0.03, "C10": 2.16, "C11": -0.04, "C12": 0.45, "C13": 0.54, "C14": -0.04, "C15": -0.02, "C16": 0.41, "C17": -0.01, "C18": 0.0, "C19": 0.95, "C20": -0.02, "C21": 0.04, "C22": 0.19, "C23": 0.03, "C24": 0.04, "C25": -0.13, "C26": -0.06, "H1": 0.04, "H2": 0.06, "H3": 0.03, "H4": 0.12, "H5": 0.04, "H6": 0.02, "H7": 0.01, "H8": 0.06, "H9": 0.03, "H10": 0.06, "H11": 0.02, "H12": 0.08, "H13": 0.03, "H14": 0.01, "H15": 0.03, "H16": 0.07, "H17": 0.04, "H18": 0.04, "H19": 0.05, "H20": 0.05, "H21": 0.07, "H22": 0.09, "H23": 0.46, "H24": 0.03, "H25": 0.01, "H26": 0.03, "O1": -1.28, "O2": -1.16, "O3": -1.16}, "mean_basin_volumes_Å3": {"C": 9.4, "H": 6.3, "O": 14.5, "N": 19.6, "Br": 36.1}}, "ground_state": {"method": "r²SCAN+rVV10", "program": "our DFT code", "energy_above_hull_meV_per_atom": 225, "magnetic_order": "none"}, "notes_on_the_results": {"notes": ["The basins leave out 4% of the cell, where the density is under 0.001 electrons per bohr³."]}, "run_times": {"this_property": ["Our DFT code, r²SCAN+rVV10 single point with Bader charges (59 atoms, 72 k-points): 52 s on 16 vCPUs (AMD EPYC)."]}}